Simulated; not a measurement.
{"formula": "CsTmZnTe3", "space_group": "Cmcm", "property": "relaxed structure and ground state", "method": {"name": "PBEsol", "program": "VASP 6.6.1", "in_general": "The crystal is relaxed with density functional theory in VASP, a plane-wave PAW code, using PBEsol, a GGA functional, with spin. DFT starts from a learned potential's guess (PET-MAD or PET-OMat) where that lies near the starting structure, and from the starting structure too where the guess goes far. A few collinear magnetic orders are tried wherever a moment survives, and the relaxation keeps the starting symmetry unless such an order lowers it. All this is at 0 K, for perfectly ordered crystals, without zero-point energy, spin–orbit coupling, a Hubbard U or long-range dispersion forces. VASP gives the energies, forces and stresses, and our own optimiser moves the atoms and the cell, with the stress corrected for the finite cutoff.", "caveats": ["Holding 4f in the core can leave false steps in formation energy against La and Lu, which keep it in the valence. We haven't measured them in PBEsol. A frozen 4f shell overstates the lanthanides' contraction. In our r²SCAN tests against measured cells, insulators' volumes were typically 2% too large with Pr or Nd and 1 to 2% too small with Dy to Tm, against 0.5% too large with Y, La or Lu.", "Spin–orbit coupling, which is left out, may narrow this gap. In our tests on 257 tellurides, pooled over methods from PBE and r²SCAN to hybrids and G₀W₀, it took 0.2 eV off the gap in the median, and up to 0.6.", "Our PAW files hold the 4f electrons of Tm in the core, as those of a trivalent ion, so its 4f moments and levels are left out unless a method treats that shell by name."]}, "notes": ["Tm is calculated as trivalent, with its 4f electrons held in the core, so their moment and levels are left out.", "Holding 4f in the core can leave false steps in formation energy against La and Lu, which keep it in the valence. We haven't measured them in PBEsol. A frozen 4f shell overstates the lanthanides' contraction. In our r²SCAN tests against measured cells, insulators' volumes were typically 2% too large with Pr or Nd and 1 to 2% too small with Dy to Tm, against 0.5% too large with Y, La or Lu."], "structure": {"cell": {"a": 4.32, "b": 16.778, "c": 11.399}, "sites": [["Cs", "4c", 0, 0.2522, 0.25], ["Tm", "4a", 0, 0, 0], ["Zn", "4c", 0, 0.5368, 0.25], ["Te", "4c", 0, 0.9389, 0.25], ["Te", "8f", 0, 0.3795, 0.5555]], "relaxed_in": "PBEsol", "starting_structure": "a measured one from the Crystallography Open Database", "before_relaxation": {"space_group": "Cmcm", "cell": {"a": 4.347, "b": 16.712, "c": 11.516}, "sites": [["Cs", "4c", 0, 0.2551, 0.25], ["Tm", "4a", 0, 0, 0], ["Zn", "4c", 0, 0.5396, 0.25], ["Te", "4c", 0, 0.9411, 0.25], ["Te", "8f", 0, 0.3784, 0.5545]]}}, "values": {"volume_Å3_per_atom": 34.42, "density_g_per_cm3": 6.03, "formation_energy_eV_per_atom": -1.062, "band_gap_eV": 1.24, "least_direct_gap_eV": 1.24, "magnetic_order_without_4f_moments": "none"}, "measured": ["Measured at 153 K: a = 4.347 Å, b = 16.712 Å and c = 11.516 Å (Yao et al., Inorganic Chemistry, 2004; COD 4312037). The relaxed volume is 1.2% smaller. In the measured cell, the relaxed fractional coordinates put every atom within 0.05 Å of its measured place."], "notes_on_the_results": {"notes": ["Relaxed CsTmZnTe₃: space group Cmcm, 12 atoms in the primitive cell, 34.42 Å³ per atom, 6.03 g/cm³", "Neighbours: Cs has 8 Te (6 at 3.80 and 2 at 4.08 Å). Tm has 6 Te at 3.03 Å [TmTe₆ octahedron]. Zn has 4 Te (2 at 2.63 and 2 at 2.71 Å) [ZnTe₄ tetrahedron, angles 106 to 115°]. Te1 has 2 Zn at 2.71 Å (106° apart), 2 Tm at 3.03 Å and 2 Cs at 3.80 Å. Te2 has 1 Zn at 2.63 Å, 2 Tm at 3.03 Å and 3 Cs (2 at 3.80 and 1 at 4.08 Å). The shortest Tm–Zn distance is 3.63 Å.", "Formation energy: −1.062 eV per atom, from bcc Cs (space group Im-3m), hcp Tm (space group P6_3/mmc), hcp Zn (space group P6_3/mmc) and trigonal Te (space group P3_121).", "Magnetism: no moments survive from a start with parallel spins. Tm's 4f moment is left out, since its 4f electrons are held in the core.", "Band gap (PBEsol): 1.24 eV, direct, at Γ. Spin–orbit coupling, which is left out, may narrow this gap. In our tests on 257 tellurides, pooled over methods from PBE and r²SCAN to hybrids and G₀W₀, it took 0.2 eV off the gap in the median, and up to 0.6."]}, "run_times": {"this_calculation": ["VASP, PBEsol single point, 2 runs (12 atoms): 51 s (20 k-points, spin-polarised, light settings) and 56 s (81 k-points) on 16 vCPUs.", "The learned potential PET-OMat, finite-difference Hessian to precondition DFT's relaxation (12 atoms): 11 s on 4 vCPUs (AMD EPYC).", "VASP, PBEsol relaxation (12 atoms, 20 k-points, 4 steps): 2.7 min on 16 vCPUs (AMD EPYC).", "VASP, PBEsol single point with band energies (12 atoms, 24 k-points, bands at 57 k-points): 94 s on 16 vCPUs (Intel Xeon).", "Together these used 98 vCPU-minutes."]}}